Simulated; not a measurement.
{"material": "amorphous Zn₄₉Sn₂₉Al₁₂Ga₁₀ oxide", "nominal_atomic_percent": {"Al": 5.0, "Ga": 4.17, "O": 58.33, "Sn": 12.08, "Zn": 20.42}, "how_its_cells_were_made": "The learned potential PET-MAD-S 1.6 cooled 6 melts of about 99 atoms (starting temperature 2800 to 3700 K) at 62 to 81 K/ps, with its pressure corrected to DFT's, to 45% of their starting temperature, and then to 300 K in a few ps. VASP, in r²SCAN+rVV10 without spin, then relaxed each glass's atoms and volume at 0 K. Springs kept the hot anions from pairing. So fast a quench leaves more disorder than a real glass has, and the composition may really crystallise or unmix.", "cell": "Number 5 of 6. One cell's values scatter about the glass's.", "atoms_in_the_cell": {"Al": 5, "Ga": 5, "O": 59, "Sn": 12, "Zn": 20}, "structure": {"method": "A learned potential's quench, last relaxed in r²SCAN+rVV10 by our DFT code.", "cubic_cell_side_angstrom": 10.677, "positions_angstrom": {"Al": [[6.26, 8.41, 8.93], [5.86, 8.53, 5.73], [7.97, 1.14, 4.52], [8.05, 4.07, 4.29], [2.14, 2.5, 5.24]], "Ga": [[8.51, 2.88, 7.29], [1.58, 6.14, 10.43], [2.03, 4.54, 7.46], [5.39, 4.86, 2.43], [10.05, 5.93, 8.04]], "O": [[6.36, 9.11, 2.48], [4.79, 9.44, 9.88], [1.24, 6.6, 3.98], [9.71, 1.46, 0.37], [8.03, 0.02, 9.06], [9.07, 6.72, 6.36], [0.4, 1.82, 4.96], [0.64, 5.48, 6.76], [6.5, 1.07, 0.84], [3.36, 8.0, 1.98], [10.39, 9.87, 6.74], [8.77, 6.49, 0.13], [8.22, 4.19, 6.04], [8.22, 1.28, 6.27], [10.54, 9.92, 9.6], [4.16, 5.68, 3.56], [9.47, 4.9, 3.65], [9.94, 2.43, 8.42], [9.2, 7.36, 3.27], [5.69, 9.18, 7.4], [2.65, 5.17, 0.97], [8.34, 3.61, 0.03], [9.28, 9.37, 1.23], [5.96, 6.74, 5.76], [7.47, 9.0, 5.15], [2.02, 10.19, 0.37], [1.66, 2.63, 10.25], [4.11, 0.31, 2.17], [0.95, 1.55, 2.16], [7.93, 8.16, 8.17], [4.44, 9.12, 4.94], [3.35, 5.62, 6.55], [5.11, 1.17, 7.2], [2.38, 10.55, 8.01], [4.02, 1.9, 9.66], [2.86, 0.83, 4.93], [6.06, 6.6, 8.81], [4.58, 3.31, 1.76], [5.39, 4.25, 9.84], [6.28, 1.2, 4.12], [0.3, 5.05, 9.51], [0.93, 9.78, 3.12], [8.37, 5.12, 8.49], [10.41, 7.56, 8.78], [6.65, 5.65, 1.46], [8.63, 2.55, 3.65], [9.05, 10.64, 3.79], [2.33, 7.59, 9.49], [5.73, 4.47, 7.07], [7.18, 2.45, 8.51], [2.9, 4.84, 9.06], [2.04, 2.8, 7.03], [6.37, 4.37, 4.0], [7.07, 8.49, 10.5], [0.61, 6.99, 1.16], [1.64, 3.75, 3.97], [10.56, 4.14, 1.53], [2.01, 8.36, 6.6], [3.91, 3.12, 5.13]], "Sn": [[7.16, 5.26, 10.27], [10.44, 3.28, 10.35], [8.98, 8.53, 9.97], [10.64, 2.92, 3.26], [9.69, 6.01, 1.84], [7.28, 5.93, 7.02], [8.17, 9.0, 3.12], [0.22, 10.61, 1.13], [7.84, 1.67, 10.26], [3.54, 3.64, 0.0], [1.19, 8.91, 8.33], [4.8, 4.88, 5.3]], "Zn": [[2.15, 1.7, 8.61], [4.49, 5.64, 8.36], [0.08, 10.58, 4.86], [5.51, 1.69, 2.43], [2.87, 9.85, 5.85], [6.89, 0.4, 7.47], [8.85, 8.71, 6.54], [2.07, 6.75, 5.66], [2.39, 0.48, 3.04], [10.18, 6.29, 4.86], [2.36, 5.23, 2.93], [9.8, 0.47, 8.11], [6.13, 9.86, 0.73], [4.8, 1.41, 5.29], [3.26, 8.56, 0.21], [4.5, 9.08, 3.03], [5.31, 2.85, 8.26], [1.56, 8.01, 2.64], [4.3, 10.44, 8.27], [3.6, 0.6, 0.34]]}}, "density": {"method": "The volume that VASP's r²SCAN+rVV10 gave after the learned potential's quench.", "known_error": "It was 4% from the measured density (root mean square) in 45 oxide glasses and dense films.", "g_per_cm3": 5.67}, "thermal_conductivity": {"method": "Calculated by the harmonic theory of Allen and Feldman, in r²SCAN+rVV10 without spin, by our plane-wave PAW DFT code. That relaxed the cell's atoms again at its volume, to 0.003 eV/Å, and found its force constants by perturbation theory, at 500 eV and Γ. They were interpolated to 4×4×4 wavevectors, with the long-ranged forces of the Born charges. A mode's diffusivity sums its couplings to the others by the heat flux, and we gave that sum's delta function a Gaussian's standard deviation of 1.1 meV, which is four spacings of the lower half of the modes. The modes have Bose–Einstein statistics, and the structure is frozen at every temperature. Anharmonicity, the long free paths of sound waves, any electrons' heat and a film's interfaces are left out.", "known_error": "It usually reads low, and it failed its check on films. For about 55 bulk oxide glasses at room temperature, it gave a median 0.8 of the measured value, and 0.65 to 1.1 for eight in ten. About a quarter of those were measured as diffusivities, which we multiplied by our own heat capacities. For 19 oxide and nitride films the median was 0.8 too, but that range was 0.5 to 1.6, and it predicted the changes between one laboratory's films no better than assuming none. In–Zn and In–Ga–Zn oxides read 0.45 to 0.75, and no oxide of Hf or Zr could be checked. Other temperatures are nearly unchecked, and the cold values can be much lower still, as Si₃N₄'s was at 100 K.", "at_300_k_w_per_m_k": 0.777, "along_x_y_and_z_at_300_k_w_per_m_k": [0.799, 0.725, 0.808], "by_temperature_w_per_m_k": {"100 K": 0.44, "150 K": 0.576, "200 K": 0.669, "250 K": 0.733, "300 K": 0.777, "400 K": 0.833, "500 K": 0.863, "600 K": 0.881}}, "dielectric_response": {"method": "Perturbation theory in r²SCAN+rVV10 by our DFT code, on a shifted 2×2×2 mesh, with the ions' part from the harmonic modes at Γ. One soft mode can dominate that part in a cell.", "known_error": "These weren't themselves checked against measurements. In 356 oxide cells both constants were a median 2% above those of a method in VASP, whose static constant erred by about 25% against measured oxides. That one was 1.6 to 1.8 times too high for five of nine films with much La or Zr, and only 0.4 to 0.6 of the four highest measured constants, those of Nb₂O₅, SrTa₂O₆, LaLuO₃ and a bismuth borate.", "electronic_dielectric_constant": 4.01, "static_dielectric_constant": 17.0, "mean_born_charges_e": {"Al": 2.84, "Ga": 2.94, "O": -2.02, "Sn": 4.02, "Zn": 2.11}}, "run_times": ["r²SCAN+rVV10 relaxation, perturbation theory with a field and Allen–Feldman sums in our DFT code (101 atoms): 1,049 s on 16 vCPUs (Intel Xeon)."]}